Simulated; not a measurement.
{"formula": "CaAg2Ga2", "space_group": "P4/nmm", "property": "Bader charges", "method": {"name": "r²SCAN, with Bader's analysis of the density", "program": "our DFT code", "known_error": "In our tests on over 100 crystals, our DFT code's and VASP's mean charges of an element differed by 0.01 e in the median, and by about 0.3 e at most, in perchlorates, where our DFT code's match a calculation with all the electrons."}, "notes": ["Sites are numbered by element in the order of the structure's list, and are given only where an element's atoms differ by 0.05 e or more.", "A Bader charge is not an oxidation state: in a salt it's usually smaller, and in an alloy it also counts how the atoms share the space.", "Our own script averages the atoms' charges, and gives any maximum of the density on a bond between two like atoms of a non-metal or metalloid to those atoms.", "Electrons between the atoms, as in an electride, count as an atom's unless the density has a maximum there."], "structure": {"origin_choice": 2, "cell": {"a": 4.282, "c": 11.179}, "sites": [["Ca", "2c", 0.25, 0.25, 0.2507], ["Ag", "2a", 0.75, 0.25, 0], ["Ag", "2c", 0.25, 0.25, 0.6378], ["Ga", "2b", 0.75, 0.25, 0.5], ["Ga", "2c", 0.25, 0.25, 0.8641]], "relaxed_in": "r²SCAN", "starting_structure": "a calculated one from the Alexandria database"}, "values": {"mean_charges_e": {"Ca": 1.43, "Ag": -0.66, "Ga": -0.05}, "charges_of_unlike_sites_e": {"Ag1": -0.49, "Ag2": -0.83, "Ga1": 0.02, "Ga2": -0.12}, "mean_basin_volumes_Å3": {"Ca": 14.9, "Ag": 23.8, "Ga": 20.0}}, "ground_state": {"method": "r²SCAN", "program": "our DFT code", "energy_above_hull_meV_per_atom": 76, "magnetic_order": "none"}, "run_times": {"this_property": ["Our DFT code, r²SCAN single point with Bader charges (10 atoms, 384 k-points): 33 s on 4 vCPUs (Intel Xeon)."]}}